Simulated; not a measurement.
{"material": "amorphous SiO₂/largely crystalline HfO₂ with an oxide layer of 50% Al and 50% La", "family": "dipole layers between amorphous silica and largely crystalline hafnia", "design": {"dopant": "Al", "codopant": "La", "share": 50}, "added_cations_1e14_per_cm2": {"Al": 3.63, "La": 3.63}, "method": "Learned potentials made this structure. NEP89 quenched the two films, and PET-MAD relaxed them, and then, with every mass set to 25 u, melted the middle of the stack at 5000 K, held it at 3200 K for 4.5 ps, cooled it to 1400 K in 9 ps and then to 100 K, and relaxed it. r²SCAN at 500 eV (PAW, Γ point, dipole correction) then relaxed it for up to 12 steps, towards 0.12 eV/Å. Atoms tagged 0 stayed where the potentials put them, and those tagged 2 moved as one body. The undoped stacks' and crystalline oxides' values were calculated beforehand in the DFT code, with the same PAW files. A threshold shift is the vacuum step of a blank, which is the same stack with a layer of HfO₂, less this stack's.", "check_against_measurements": "This method missed its check: for six elements, differences between mean shifts were 0.32 V off, where 0.25 was allowed and predicting no change gives 0.44. That supports a large change's direction, and not its size. The other quantities are unchecked. Measured with Al alone, in other stacks: +40 mV for each 10¹⁴/cm² (Suarez-Segovia et al., IEEE Electron Device Letters), and +0.12 V for 0.56 nm of its oxide (Zheng et al., IEEE Transactions on Electron Devices, 2022).", "limits": "There is no silicon channel, gate metal or fixed charge, and the layer was put at the interface by hand. The potentials have no explicit long-range electrostatics. PET-MAD's energies favour large dipoles more than r²SCAN's do, so it probably exaggerates differences between layers. The slab's free faces can set its gap. The melt's height is fixed by an assumed volume for each oxide, which the added thickness mostly repeats.", "note": "This is one small glass. Its step scatters from glass to glass by 0.6 to 1.2 V, depending on the layer, so only the mean of many is a prediction. A state's shares are as the DFT code divides it among the atoms, and another division would give other shares.", "zero_of_the_shifts": "The blank only adds HfO₂ to HfO₂, which should shift nothing, yet its vacuum step lies 0.26 ± 0.05 V from that of the stack with no layer, for an unknown cause. So the zero of these shifts is unsure by about that much, and those from the blank were mostly more negative than the measured ones.", "threshold_shift_of_all_cells_V": {"mean": -0.405, "standard_error": 0.08, "cells": 128, "mean_from_the_stack_with_no_layer": -0.14}, "r2SCAN": {"vacuum_step_hafnia_less_silica_eV": -0.315, "slab_gap_eV": 4.299, "highest_filled_state_shares": {"O": 0.96, "Si": 0.0, "Hf": 0.04, "La": 0.0, "Al": 0.0}, "lowest_empty_state_shares": {"O": 0.39, "Si": 0.04, "Hf": 0.15, "La": 0.42, "Al": 0.01}, "threshold_shift_V": -1.27, "largest_force_left_eV_per_angstrom": 0.104, "dopants": {"Al": {"effective_coordination_number": 4.12, "oxygen_bond_angstrom": 1.802, "share_of_its_oxygens_on_Si": 0.21, "share_of_its_oxygens_on_Hf": 0.57}, "La": {"effective_coordination_number": 5.52, "oxygen_bond_angstrom": 2.444, "share_of_its_oxygens_on_Si": 0.32, "share_of_its_oxygens_on_Hf": 0.58}}, "Si_O_Si_bridges": 45, "oxygens_on_one_Si": 6, "O_O_bonds": 0}, "structure_from_the_learned_potentials": {"cell_angstrom": [10.5, 10.5, 29.0], "elements": "O O Si O O O O Si O O O Si O O O Si O Si Si O O O O O O O Si O Si Si O O O Si O O Si O Si O Si O O O O Si O O Si O Si O O O O Si O O Si O O Si Si O O Si Si O Si Si O O O Hf O Hf O Hf Hf Hf Hf Hf O O O O O Hf O O O O O O O Hf O Hf O Hf O Hf O O Hf O Hf O Hf O O O Hf O O O O Hf O O O O O Hf O Hf Hf O O O Hf O Hf O O O O Hf O Hf O O O O O O La La O Al O O O O La O O La O Al O O Al Al", "tags": "01110110011110011111010011011001010100000110011000001100011110110000110111122212122222121112121122212221112212111122212212121121121111112222212111111111111111111111", "positions_angstrom": [[8.967, 6.445, 8.283], [10.481, 9.583, 13.165], [0.948, 3.119, 11.845], [5.056, 6.602, 9.969], [9.405, 0.626, 8.169], [10.136, 3.936, 12.437], [9.475, 5.337, 10.448], [9.169, 3.607, 6.414], [5.308, 5.463, 5.455], [5.618, 5.577, 14.765], [8.552, 7.679, 13.271], [7.685, 7.053, 12.073], [3.569, 7.859, 11.749], [7.286, 8.563, 8.047], [1.901, 3.538, 7.696], [0.731, 10.488, 12.091], [8.409, 0.472, 10.63], [1.988, 4.323, 9.091], [9.563, 10.41, 9.614], [2.855, 9.483, 9.796], [4.008, 9.13, 7.536], [3.565, 4.71, 9.265], [6.119, 5.39, 7.888], [0.86, 5.498, 8.956], [4.793, 10.173, 11.42], [7.765, 2.065, 12.884], [3.455, 10.267, 8.531], [7.814, 5.373, 12.326], [3.379, 9.373, 11.321], [6.698, 5.622, 6.336], [3.082, 10.198, 5.374], [0.41, 0.028, 10.5], [2.336, 0.606, 7.707], [7.723, 1.792, 11.308], [7.866, 4.524, 5.989], [0.522, 1.614, 12.41], [9.377, 0.523, 6.542], [7.292, 7.122, 5.98], [1.704, 3.716, 6.093], [3.676, 7.601, 5.24], [1.979, 0.696, 6.112], [2.282, 10.059, 12.266], [4.262, 5.541, 12.42], [3.804, 6.419, 7.42], [4.608, 0.813, 9.054], [3.391, 2.507, 13.043], [6.218, 1.852, 10.771], [8.884, 2.026, 6.09], [8.414, 7.812, 8.957], [9.402, 3.874, 7.999], [4.685, 5.792, 8.611], [0.396, 0.261, 5.965], [1.368, 3.365, 10.308], [2.148, 3.533, 12.812], [2.661, 4.949, 5.53], [9.754, 5.168, 8.904], [0.123, 4.007, 5.732], [8.391, 3.131, 10.67], [4.296, 5.086, 13.999], [4.575, 3.435, 13.71], [7.922, 7.477, 10.505], [7.172, 8.71, 6.413], [8.832, 4.408, 11.541], [3.763, 2.016, 11.514], [8.358, 9.813, 6.044], [4.127, 9.036, 5.919], [3.829, 6.07, 5.837], [2.122, 2.226, 5.537], [4.775, 6.802, 11.575], [4.832, 1.117, 10.66], [5.762, 9.239, 5.747], [9.601, 8.851, 9.204], [0.524, 3.994, 15.878], [7.381, 2.953, 18.288], [3.888, 1.622, 19.981], [3.897, 9.396, 22.225], [0.395, 5.515, 23.705], [2.144, 1.56, 23.328], [0.377, 7.89, 17.798], [7.392, 4.152, 22.235], [5.688, 5.719, 19.5], [2.145, 6.812, 23.333], [9.135, 5.562, 21.753], [7.397, 7.96, 23.76], [9.133, 0.312, 21.742], [0.395, 7.958, 23.756], [3.794, 9.591, 20.008], [0.394, 4.149, 22.23], [7.429, 9.64, 20.091], [0.324, 6.546, 14.44], [0.206, 1.26, 16.25], [5.648, 8.282, 21.944], [7.369, 1.668, 19.925], [2.144, 5.561, 21.75], [0.499, 6.894, 19.56], [9.03, 10.31, 16.404], [7.392, 2.707, 23.758], [7.394, 9.398, 22.225], [9.141, 3.036, 21.942], [9.217, 5.518, 19.587], [9.144, 8.282, 21.941], [0.393, 9.397, 22.227], [7.389, 0.265, 23.7], [0.425, 4.449, 20.154], [7.506, 8.201, 18.559], [0.392, 9.789, 20.206], [9.14, 1.561, 23.328], [5.643, 3.035, 21.944], [2.054, 0.338, 19.595], [5.646, 5.564, 21.752], [0.366, 1.617, 19.281], [5.603, 4.202, 18.115], [0.583, 2.872, 17.636], [3.973, 8.586, 16.684], [3.896, 0.262, 23.698], [2.146, 3.032, 21.939], [0.395, 2.705, 23.751], [9.169, 0.445, 19.654], [5.642, 0.312, 21.74], [3.895, 7.957, 23.756], [7.409, 4.36, 19.94], [2.145, 8.282, 21.941], [7.445, 6.842, 20.009], [5.646, 6.811, 23.338], [6.238, 6.743, 17.782], [3.953, 2.958, 18.544], [5.642, 1.558, 23.328], [1.454, 6.458, 17.063], [3.92, 4.418, 20.084], [0.386, 0.264, 23.698], [5.673, 0.476, 19.657], [7.544, 3.445, 16.11], [2.099, 5.584, 19.569], [5.63, 9.338, 18.36], [8.211, 0.803, 14.991], [2.547, 1.524, 17.739], [7.391, 5.515, 23.715], [9.143, 6.812, 23.337], [3.891, 2.704, 23.758], [3.895, 4.149, 22.232], [2.142, 0.31, 21.745], [1.991, 9.243, 18.17], [3.894, 5.514, 23.707], [9.289, 9.339, 18.29], [2.198, 4.043, 18.189], [5.085, 0.155, 15.593], [7.393, 5.833, 15.974], [2.63, 10.489, 15.873], [10.303, 8.806, 15.813], [5.585, 9.301, 16.54], [8.522, 1.238, 17.793], [7.336, 8.925, 16.455], [9.006, 6.772, 17.86], [2.962, 5.293, 14.834], [9.652, 2.565, 14.549], [3.79, 6.86, 19.217], [5.599, 1.72, 17.986], [6.191, 1.927, 14.853], [3.096, 1.399, 14.138], [1.354, 5.59, 15.482], [9.306, 3.9, 18.209], [6.109, 7.374, 12.282], [3.774, 8.498, 18.485], [10.102, 8.078, 14.088]]}, "structure_after_r2SCAN": {"cell_angstrom": [10.5, 10.5, 29.0], "elements": "O O Si O O O O Si O O O Si O O O Si O Si Si O O O O O O O Si O Si Si O O O Si O O Si O Si O Si O O O O Si O O Si O Si O O O O Si O O Si O O Si Si O O Si Si O Si Si O O O Hf O Hf O Hf Hf Hf Hf Hf O O O O O Hf O O O O O O O Hf O Hf O Hf O Hf O O Hf O Hf O Hf O O O Hf O O O O Hf O O O O O Hf O Hf Hf O O O Hf O Hf O O O O Hf O Hf O O O O O O La La O Al O O O O La O O La O Al O O Al Al", "tags": "01110110011110011111010011011001010100000110011000001100011110110000110111122212122222121112121122212221112212111122212212121121121111112222212111111111111111111111", "positions_angstrom": [[8.967, 6.445, 8.283], [10.62, 9.262, 12.785], [1.023, 3.013, 11.847], [5.036, 6.665, 9.93], [9.405, 0.626, 8.169], [10.207, 3.851, 12.398], [9.493, 5.325, 10.454], [9.169, 3.607, 6.414], [5.308, 5.463, 5.455], [5.752, 5.758, 14.516], [8.678, 7.437, 13.197], [7.731, 6.925, 12.006], [3.685, 7.927, 11.845], [7.286, 8.563, 8.047], [1.901, 3.538, 7.696], [0.831, 10.396, 11.929], [8.554, 0.382, 10.662], [1.997, 4.322, 9.096], [9.653, 10.371, 9.572], [2.958, 9.448, 9.821], [4.008, 9.13, 7.536], [3.577, 4.711, 9.254], [6.119, 5.39, 7.888], [0.86, 5.498, 8.956], [4.93, 10.225, 11.403], [7.727, 2.104, 12.72], [3.455, 10.267, 8.531], [7.814, 5.23, 12.253], [3.521, 9.418, 11.333], [6.698, 5.622, 6.336], [3.082, 10.198, 5.374], [0.574, 0.01, 10.327], [2.336, 0.606, 7.707], [7.824, 1.748, 11.173], [7.866, 4.524, 5.989], [0.536, 1.491, 12.316], [9.377, 0.523, 6.542], [7.292, 7.122, 5.98], [1.704, 3.716, 6.093], [3.676, 7.601, 5.24], [1.979, 0.696, 6.112], [2.414, 10.156, 12.246], [4.279, 5.509, 12.298], [3.804, 6.419, 7.42], [4.608, 0.813, 9.054], [3.596, 2.505, 13.016], [6.388, 1.802, 10.48], [8.884, 2.026, 6.09], [8.414, 7.812, 8.957], [9.402, 3.874, 7.999], [4.685, 5.792, 8.611], [0.396, 0.261, 5.965], [1.438, 3.345, 10.321], [2.22, 3.347, 12.847], [2.661, 4.949, 5.53], [9.754, 5.168, 8.904], [0.123, 4.007, 5.732], [8.583, 3.04, 10.545], [4.443, 5.094, 13.894], [4.764, 3.464, 13.654], [7.939, 7.441, 10.475], [7.172, 8.71, 6.413], [8.904, 4.3, 11.497], [3.98, 2.105, 11.464], [8.358, 9.813, 6.044], [4.127, 9.036, 5.919], [3.829, 6.07, 5.837], [2.122, 2.226, 5.537], [4.819, 6.809, 11.549], [4.962, 1.15, 10.598], [5.762, 9.239, 5.747], [9.637, 8.815, 9.173], [0.658, 3.75, 15.602], [7.537, 2.602, 17.77], [4.104, 1.184, 19.446], [4.09, 8.935, 21.652], [0.588, 5.054, 23.131], [2.337, 1.099, 22.755], [0.551, 7.699, 17.764], [7.585, 3.691, 21.662], [5.853, 5.298, 18.981], [2.338, 6.351, 22.76], [9.328, 5.101, 21.18], [7.59, 7.499, 23.186], [9.326, -0.149, 21.168], [0.588, 7.497, 23.182], [4.032, 9.163, 19.459], [0.587, 3.688, 21.657], [7.581, 9.234, 19.54], [0.427, 6.241, 14.259], [0.301, 0.968, 15.831], [5.84, 7.821, 21.371], [7.511, 1.268, 19.395], [2.337, 5.1, 21.176], [0.628, 6.481, 19.314], [9.221, 9.964, 15.891], [7.585, 2.246, 23.184], [7.587, 8.937, 21.652], [9.334, 2.575, 21.368], [9.407, 5.085, 19.063], [9.337, 7.821, 21.368], [0.586, 8.936, 21.653], [7.582, -0.196, 23.126], [0.657, 3.962, 19.498], [7.669, 7.765, 18.064], [0.598, 9.21, 19.531], [9.333, 1.1, 22.754], [5.836, 2.574, 21.37], [2.283, -0.057, 19.051], [5.839, 5.103, 21.178], [0.531, 1.158, 18.837], [5.762, 3.762, 17.634], [0.813, 2.505, 17.247], [4.127, 8.023, 16.16], [4.089, -0.199, 23.125], [2.339, 2.572, 21.365], [0.588, 2.244, 23.177], [9.291, 0.09, 19.112], [5.835, -0.148, 21.166], [4.088, 7.496, 23.182], [7.591, 3.951, 19.416], [2.338, 7.821, 21.368], [7.601, 6.437, 19.523], [5.839, 6.35, 22.764], [6.453, 6.301, 17.279], [4.146, 2.536, 18.02], [5.835, 1.097, 22.755], [1.61, 6.115, 17.003], [4.076, 3.991, 19.535], [0.579, -0.196, 23.124], [5.855, 0.034, 19.078], [7.657, 3.163, 15.651], [2.286, 5.202, 18.947], [5.815, 8.898, 17.753], [8.27, 0.401, 14.529], [2.688, 1.093, 17.269], [7.584, 5.054, 23.142], [9.336, 6.352, 22.764], [4.084, 2.244, 23.184], [4.088, 3.688, 21.658], [2.335, -0.151, 21.172], [2.292, 8.88, 17.651], [4.087, 5.054, 23.134], [9.392, 8.992, 17.767], [2.476, 3.644, 17.59], [5.237, -0.533, 14.963], [7.739, 5.699, 15.396], [2.834, 9.953, 15.368], [10.68, 8.603, 15.438], [5.771, 8.633, 15.92], [8.617, 0.84, 17.265], [7.558, 8.343, 15.898], [9.254, 6.43, 17.444], [3.108, 5.232, 14.73], [9.567, 2.408, 14.414], [4.021, 6.454, 18.737], [5.761, 1.274, 17.354], [6.164, 1.464, 14.626], [3.559, 1.32, 14.073], [1.48, 5.343, 15.347], [9.443, 3.456, 17.714], [6.184, 7.322, 12.237], [4.01, 8.057, 17.952], [10.327, 7.804, 13.836]]}, "run_times": ["melt and quench of 2 cells with the learned potential PET-MAD, 64 runs (164 atoms): 2,289 to 4,539 s each on 4 vCPUs (AMD EPYC, Intel Xeon).", "r²SCAN relaxation, 128 runs (164 atoms): 127 to 995 s each on 16 vCPUs (AMD EPYC, Intel Xeon).", "HSE06 single point, 4 runs (164 atoms): 463 to 758 s each on 16 vCPUs (AMD EPYC)."]}